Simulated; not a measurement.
{"formula": "Cd3BeTe4", "space_group": "P-43m", "property": "band gap", "method": {"name": "HSE06, without phonons or spin–orbit coupling, but for the values that name the coupling", "program": "dft", "known_error": "In our tests on 150 semiconductors to which it gave 1 to 4 eV, HSE06 missed the measured gap by 0.3 eV on average, and was up to about 1 eV too narrow in ionic ones."}, "notes": ["The change that spin–orbit coupling makes to the gap is from HSE06 made self-consistent with it.", "In our tests on 16 gaps under 4 eV, HSE06 with the coupling was 0.2 eV narrower than measured on average, and it can be 1 eV narrower in an ionic crystal."], "values": {"band_gap_eV": 2.1, "gap_type": "direct", "valence_top_at": "Γ", "conduction_bottom_at": "Γ", "least_direct_gap_eV": 2.1, "band_gap_with_spin_orbit_eV": 1.8, "least_direct_gap_with_spin_orbit_eV": 1.8}, "structure": {"cell": {"a": 6.294}, "sites": [["Cd", "3c", 0, 0.5, 0.5], ["Be", "1a", 0, 0, 0], ["Te", "4e", 0.2278, 0.2278, 0.2278]], "relaxed_in": "r²SCAN+rVV10", "starting_structure": "a calculated one, made by putting other elements into a structure from the Materials Project or the Crystallography Open Database and relaxing it with the learned potential PET-OMat"}, "ground_state": {"method": "r²SCAN+rVV10", "program": "dft", "energy_above_hull_meV_per_atom": 30, "band_gap_eV": 1.71, "band_gap_with_spin_orbit_eV": 1.45, "magnetic_order": "none"}, "run_times": {"this_property": ["HSE06 single point with band energies (8 atoms, 54 k-points, bands at 2 k-points): 27 s on 16 vCPUs (AMD EPYC).", "HSE06 single point (8 atoms, 3×3×3 k-mesh): 8 s on 16 vCPUs (AMD EPYC).", "HSE06+SOC single point (8 atoms, 3×3×3 k-mesh): 38 s on 16 vCPUs (AMD EPYC).", "Together these used 19 vCPU-minutes."]}}